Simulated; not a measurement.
{"formula": "Co4Ni15Zn", "space_group": "P4/mmm", "property": "plasma frequency and Fermi velocity", "method": {"name": "r²SCAN", "program": "The DFT code and BoltzTraP2 26.3.1", "known_error": "In our tests on 28 metals, its plasma frequencies missed the measured ones by 13% in the median and were mostly too high, most of all in the magnets Fe and FeSn, at 1.7 and 2.6 times the measured."}, "notes": ["BoltzTraP2 interpolated the bands from 630 irreducible k-points. The sums over the Fermi surface are at 300 K, without spin–orbit coupling. The plasma frequency is Drude's, unscreened. All electrons are taken to have one mean free path λ, which isn't calculated. Correlations that make electrons heavier are left out.", "These are the figures of the magnetic order that is given, and can change much with that order.", "The remaining notes are on the crystal's structure and ground state.", "r²SCAN puts the magnetic metals Cr, Fe and Co too low in energy beside many of their compounds, so one that has been made can seem unstable, most of all where that element is among its competing phases.", "r²SCAN can give a metal moments that are too large, or that the real one lacks, and can choose the wrong order."], "structure": {"cell": {"a": 3.49, "c": 17.563}, "sites": [["Co", "2g", 0, 0, 0.2002], ["Co", "2g", 0, 0, 0.401], ["Ni", "1c", 0.5, 0.5, 0], ["Ni", "2e", 0, 0.5, 0.5], ["Ni", "2h", 0.5, 0.5, 0.2016], ["Ni", "2h", 0.5, 0.5, 0.4], ["Ni", "4i", 0, 0.5, 0.1027], ["Ni", "4i", 0, 0.5, 0.3011], ["Zn", "1a", 0, 0, 0]], "relaxed_in": "r²SCAN", "starting_structure": "a calculated one from the Alexandria database"}, "values": {"plasma_frequency_eV": 5.49, "rms_fermi_velocity_1e5_m_per_s": 3.74, "resistivity_times_mean_free_path_1e-16_ohm_m2": 8.87, "lowest_plasma_frequency_eV": 5.03, "highest_plasma_frequency_eV": 5.71, "resistivity_times_mean_free_path_along_best_axis_1e-16_ohm_m2": 7.47, "resistivity_times_mean_free_path_along_worst_axis_1e-16_ohm_m2": 14.2, "spin_polarisation_of_current_percent": 65}, "ground_state": {"method": "r²SCAN", "program": "dft", "energy_above_hull_meV_per_atom": 19, "magnetic_order": "ferromagnetic"}, "notes_on_the_results": {"notes": ["The plasma frequency is 5.71 eV in the ab plane and 5.03 along c, with a root mean square of 5.49.", "The resistivity times λ is 7.47 × 10⁻¹⁶ Ω m² in the ab plane and 14.2 along c, with a harmonic mean of 8.87.", "The mean plasma frequency is 4.99 eV for the majority spin and 2.29 eV for the minority spin, which add in squares. In these sums the two spins have 0.15 and 0.73 states per eV and atom, with root-mean-square velocities of 8.29 and 1.71 × 10⁵ m/s. With one relaxation time, the current's spin polarisation is 65%, in favour of the majority spin."]}, "run_times": {"this_property": ["r²SCAN single point with band energies, 14 runs (20 atoms, 1,024 k-points, spin-polarised): from 63 s (bands at 157 k-points) to 3.0 min (bands at 160 k-points) on 16 vCPUs, summing to 28 min.", "BoltzTraP2, band interpolation and Boltzmann transport, 4 runs (20 atoms): from 42 s (41 bands, 56 irreducible k-points) to 52 s (45 bands, 630 irreducible k-points) on 4 vCPUs (AMD EPYC), summing to 3.2 min.", "Together these used 7.7 vCPU-hours."]}}